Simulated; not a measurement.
{"formula": "TiNiSb", "space_group": "F-43m", "property": "magnetic ground state among collinear orders", "method": {"name": "r²SCAN", "program": "dft", "known_error": "On metals with no moment on V to Ni or in an f shell in our tests, it told rightly whether a magnet has a net moment or is an antiferromagnet in 4 of 7, gave moments to 7 of 18 that have no magnetic order, and made weak magnets' moments several times too large."}, "notes": ["The moments are spins alone, and a site's is that within a sphere whose radius is about 0.4 of its atom's shortest bond.", "The values with spin–orbit coupling rest on a further run, with no atom moved and the spins started along c. All the others leave it out."], "caution": "Some of these results are doubtful; see the notes after them.", "structure": {"cell": {"a": 5.917}, "sites": [["Ti", "4a", 0, 0, 0], ["Ni", "4c", 0.25, 0.25, 0.25], ["Sb", "4b", 0.5, 0.5, 0.5]], "relaxed_in": "r²SCAN", "starting_structure": "a measured one from the Crystallography Open Database"}, "values": {"magnetic_order": "antiferromagnetic", "kind_of_order_is_decided_in_this_method": true, "net_moment_μB_per_formula_unit": 0.0, "site_moments_μB": {"Ti": [0.46, -0.46]}, "with_spin_orbit": {"sizes_of_spin_moments_μB": {"Ti": 0.45}}, "without_it_on_the_same_k_points": {"sizes_of_spin_moments_μB": {"Ti": 0.45}}, "list_of_orders": [{"order": "the ground state's order (spins opposed in half of the Ti–Ti pairs at 4.18 Å)", "energy_meV_per_magnetic_atom": -9.2}, {"order": "parallel spins (0.1 μB on Ti)", "energy_meV_per_magnetic_atom": -0.6}, {"order": "no moments", "energy_meV_per_magnetic_atom": 0}]}, "ground_state": {"method": "r²SCAN", "program": "dft", "energy_above_hull_meV_per_atom": 52}, "notes_on_the_results": {"notes": ["By their coarse meshes of k-points, the list's energies can be several meV off.", "Learned potentials relaxed some other structures of this formula and put them higher, and DFT didn't calculate them, so one may still be lower.", "Spins are opposed in half of the Ti–Ti pairs at 4.18 Å and in all at 5.92 Å. The spins form alternating (111) layers, 3.4 Å apart. DFT often gives a metal weak moments that the real one lacks, so this one's may not be real.", "This is the lowest state found from seven collinear starts. The list's distances and energies, per Ti, are from rougher runs with fewer k-points, on the structure relaxed from parallel spins. With the two compared states relaxed and with the full k-points, this state lies 9.1 meV per Ti below the state without moments."]}}